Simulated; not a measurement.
{"formula": "Sc4PdZn2In", "space_group": "R-3m", "property": "Bader charges", "method": {"name": "r²SCAN, with Bader's analysis of the density", "program": "our DFT code", "known_error": "In our tests on over 100 crystals, our DFT code's and VASP's mean charges of an element differed by 0.01 e in the median, and by about 0.3 e at most, in perchlorates, where our DFT code's match a calculation with all the electrons."}, "notes": ["Sites are numbered by element in the order of the structure's list, and are given only where an element's atoms differ by 0.05 e or more.", "A Bader charge is not an oxidation state: in a salt it's usually smaller, and in an alloy it also counts how the atoms share the space.", "Our own script averages the atoms' charges, and gives any maximum of the density on a bond between two like atoms of a non-metal or metalloid to those atoms.", "Electrons between the atoms, as in an electride, count as an atom's unless the density has a maximum there."], "structure": {"cell": {"a": 4.79, "c": 23.322}, "sites": [["Sc", "6c", 0, 0, 0.1182], ["Sc", "6c", 0, 0, 0.37], ["Pd", "3a", 0, 0, 0], ["Zn", "6c", 0, 0, 0.247], ["In", "3b", 0, 0, 0.5]], "relaxed_in": "r²SCAN", "starting_structure": "a calculated one from the Alexandria database"}, "values": {"mean_charges_e": {"Sc": 1.47, "Pd": -2.12, "Zn": -1.16, "In": -1.45}, "charges_of_unlike_sites_e": {"Sc1": 1.44, "Sc2": 1.51}, "mean_basin_volumes_Å3": {"Sc": 12.1, "Pd": 29.1, "Zn": 23.4, "In": 30.1}}, "ground_state": {"method": "r²SCAN", "program": "our DFT code", "energy_above_hull_meV_per_atom": 26, "magnetic_order": "none"}, "run_times": {"this_property": ["Our DFT code, r²SCAN single point with Bader charges (8 atoms, 784 k-points): 20 s on 4 vCPUs (AMD EPYC)."]}}